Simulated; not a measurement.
{"formula": "Co(BC4N4)2·2H2O", "space_group": "C2", "property": "magnetic ground state among collinear orders", "method": {"name": "r²SCAN+rVV10", "program": "dft", "known_error": "On insulators without a U in our tests, it told rightly whether a magnet has a net moment or is an antiferromagnet in 124 of 135, missed measured ordered moments by 0.4 μB on average, and gave an order to 9 of 22 that really have none. Its competing phases and elements may have used any of our builds. Put on one zero, their energies agreed within 0.13 meV per atom in nine of ten, but about one magnetic run in fifty ended in another state."}, "notes": ["The moments are spins alone, and a site's is that within a sphere whose radius is about 0.4 of its atom's shortest bond.", "A label such as O2 counts that element's sites, in the structure's order.", "Without a U, the gap in r²SCAN+rVV10 of a compound with moments on an open d shell can be several times too narrow."], "caution": "Some of these results are doubtful; see the notes after them.", "structure": {"cell": {"a": 15.045, "b": 12.2, "c": 9.134, "beta": 127.35}, "sites": [["Co", "4c", 0.2484, 0, 0.3772], ["B", "2a", 0, 0.714, 0], ["B", "2b", 0, 0.7811, 0.5], ["B", "4c", 0.0376, 0.251, 0.7837], ["C", "4c", 0.0423, 0.1592, 0.2323], ["C", "4c", 0.0428, 0.3422, 0.3624], ["C", "4c", 0.052, 0.6406, 0.9266], ["C", "4c", 0.0543, 0.8535, 0.6787], ["C", "4c", 0.093, 0.7034, 0.5256], ["C", "4c", 0.0938, 0.7931, 0.1566], ["C", "4c", 0.1107, 0.3026, 0.9833], ["C", "4c", 0.113, 0.198, 0.7358], ["O", "4c", 0.2384, 0.0157, 0.1404], ["O", "4c", 0.2472, 0.9945, 0.5963], ["N", "4c", 0.0917, 0.5892, 0.8743], ["N", "4c", 0.096, 0.9025, 0.8132], ["N", "4c", 0.1066, 0.0961, 0.2559], ["N", "4c", 0.1082, 0.4039, 0.4695], ["N", "4c", 0.1574, 0.6421, 0.5445], ["N", "4c", 0.1574, 0.8573, 0.26], ["N", "4c", 0.1608, 0.3412, 0.1277], ["N", "4c", 0.1649, 0.1562, 0.6973], ["H", "4c", 0.1897, 0.9705, 0.0302], ["H", "4c", 0.1984, 0.5392, 0.8568], ["H", "4c", 0.2209, 0.0544, 0.6327], ["H", "4c", 0.2212, 0.4365, 0.3102]], "relaxed_in": "r²SCAN+rVV10", "starting_structure": "a calculated one from the Open Quantum Materials Database"}, "values": {"magnetic_order": "ferromagnetic", "kind_of_order_is_decided_in_this_method": false, "net_moment_μB_per_formula_unit": 3.0, "magnetisation_T": 0.1, "site_moments_μB": {"Co": 2.59, "O2": 0.03}, "list_of_orders_from_another_structure_or_filling": [{"order": "spins opposed in 1/4 of the Co–Co pairs at 6.45 Å", "energy_meV_per_magnetic_atom": -371}, {"order": "spins opposed in 3/4 of the Co–Co pairs at 6.45 Å", "energy_meV_per_magnetic_atom": -371}, {"order": "spins opposed in half of the Co–Co pairs at 6.45 Å", "energy_meV_per_magnetic_atom": -371}, {"order": "parallel spins", "energy_meV_per_magnetic_atom": 0}, {"order": "spins opposed in all of the Co–Co pairs at 6.45 Å", "energy_meV_per_magnetic_atom": 2.3}]}, "ground_state": {"method": "r²SCAN+rVV10", "program": "dft", "energy_above_hull_meV_per_atom": 466}, "notes_on_the_results": {"notes": ["By their coarse meshes of k-points, the list's energies can be several meV off.", "The crystal's relaxation began in space group I-42d with 50 atoms in the primitive cell, and didn't keep that symmetry.", "The magnetic order is undecided, since the lowest states are too close to rank with confidence. One of them has opposed spins and no net moment, and the values are for another.", "This is the lowest state found from eight collinear starts. The list's distances and energies, per Co, are from rougher runs with fewer k-points, on the structure to which parallel spins first relaxed. With the two compared states relaxed and with the full k-points, the best other state lies within 0.1 meV per Co of it. The list leaves out the state without moments, which lies at +1065. In the list, the states at 0 and +2.3 are metals.", "Parallel spins gain 396 meV per Co on leaving the crystal's symmetry, under which the electrons share a degenerate level's orbitals equally. That comes from filling some of those orbitals rather than others, together with the distortion, and mostly from the filling if the atoms hardly move.", "The list is from before parallel spins gained 396 meV per Co, so its differences hold much of that gain, and aren't couplings of the spins."]}}